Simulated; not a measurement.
{"series": "CC(O)O* → CO2* + C* on Ru(10-15)", "what_changes": "the layer that covers the face", "about": "These values are gathered from the members' own records, and the series may have further members that aren't given here. A pair of members is compared in the methods that have both. The methods disagree on it if two put it in opposite orders, each by more than any stated margin, and it's otherwise too close to tell if one is within that margin. Signs are counted likewise. A percentage is null where the mean size is within the margin. Agreement between methods doesn't show that they're right.", "quantities": [{"quantity": "the top above the reactants, in eV", "methods_and_checks": ["Plane-wave PAW DFT. rev-vdW-DF2 made the structures and vibrations, from starts that learned potentials proposed, and r²SCAN+rVV10, optB88-vdW and RPBE are single points on those structures. optB88-vdW is close kin to rev-vdW-DF2, so their agreement shows little. RPBE has no dispersion, so it binds large fragments too weakly, to the slab and to each other. A star marks what is adsorbed. Energies are electronic, with no zero-point energy unless they say so. PET-MAD ran with D3 dispersion. A covered cell keeps its whole layer, and no barrier to getting through that is counted. Against 15 barriers of small molecules on Ru, Rh, Ir and NiAl, derived from measurements (three are those of functionals that match molecular beams, one of them RPBE), the mean absolute error was 0.41 eV (46% of the mean size) in rev-vdW-DF2, 0.50 (55%) in r²SCAN+rVV10, 0.35 (39%) in optB88-vdW and 0.16 (18%) in RPBE. On average rev-vdW-DF2 put the 7 from the gas 0.56 eV (77%) too low, the 5 splittings on the surface 0.29 eV (31%) too low and the 3 recombinations 0.28 eV (22%) too high. In rev-vdW-DF2, 29 differences between them of over 0.2 eV (0.87 on average) were 58% off, and 86% had the right sign. So rev-vdW-DF2 missed our pass mark (0.2 eV and 25%, with differences under 50% off and 85% right in sign). RPBE met it. Trends between faces are barely tested. No measured case had a halogen, a precursor or a large ligand, or was on Mo or a silicide. That check is of clean faces. Among spectators only two values were checked, water's binding among O on Ru and CO's barrier to burning among O on Rh (with 0.44 of a layer, against the measured 0.5), and the mean absolute error was 0.18 eV (20% of the mean size) in rev-vdW-DF2, 0.33 (37%) in r²SCAN+rVV10, 0.18 (21%) in optB88-vdW and 0.27 (30%) in RPBE. These are too few for a pass."], "members": [{"member": "none", "rev-vdW-DF2": 1.09, "r²SCAN+rVV10": 1.11, "optB88-vdW": 1.08, "RPBE": 0.98}, {"member": "O*, 20 in the cell, or 14.8 a nm²", "note": "Its own record lists doubts. ", "rev-vdW-DF2": 0.62, "r²SCAN+rVV10": 0.59, "optB88-vdW": 0.57, "RPBE": 0.5}], "agreement": {"margin": 0.05, "all methods but RPBE": {"on_each_member's_sign": {"agree": 2, "disagree": 0}, "on_each_pair's_order": {"agree": 1, "disagree": 0}}, "all methods": {"on_each_member's_sign": {"agree": 2, "disagree": 0}, "on_each_pair's_order": {"agree": 1, "disagree": 0}}, "r²SCAN+rVV10 against rev-vdW-DF2": {"on_each_member's_sign": {"agree": 2, "disagree": 0}, "on_each_pair's_order": {"agree": 1, "disagree": 0}, "mean_difference": -0.005, "mean_absolute_difference_as_percent_of_the_mean_size": 2.9, "mean_absolute_difference_in_changes_between_members_as_percent_of_their_mean_size": 10.6}, "optB88-vdW against rev-vdW-DF2": {"on_each_member's_sign": {"agree": 2, "disagree": 0}, "on_each_pair's_order": {"agree": 1, "disagree": 0}, "mean_difference": -0.03, "mean_absolute_difference_as_percent_of_the_mean_size": 3.5, "mean_absolute_difference_in_changes_between_members_as_percent_of_their_mean_size": 8.5}, "RPBE against rev-vdW-DF2": {"on_each_member's_sign": {"agree": 2, "disagree": 0}, "on_each_pair's_order": {"agree": 1, "disagree": 0}, "mean_difference": -0.115, "mean_absolute_difference_as_percent_of_the_mean_size": 13.5, "mean_absolute_difference_in_changes_between_members_as_percent_of_their_mean_size": 2.1}}}]}